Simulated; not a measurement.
{"material": "amorphous SiO₂/largely crystalline HfO₂ with an oxide layer of 50% Hg and 50% Mo", "family": "dipole layers between amorphous silica and largely crystalline hafnia", "design": {"dopant": "Mo", "codopant": "Hg", "share": 50}, "added_cations_1e14_per_cm2": {"Hg": 3.63, "Mo": 3.63}, "method": "Learned potentials made this structure. NEP89 quenched the two films, and PET-MAD relaxed them, and then, with every mass set to 25 u, melted the middle of the stack at 5000 K, held it at 3200 K for 4.5 ps, cooled it to 1400 K in 9 ps and then to 100 K, and relaxed it. r²SCAN at 500 eV (PAW, Γ point, dipole correction) then relaxed it for up to 12 steps, towards 0.12 eV/Å. Atoms tagged 0 stayed where the potentials put them, and those tagged 2 moved as one body. The undoped stacks' and crystalline oxides' values were calculated beforehand in the DFT code, with the same PAW files. A threshold shift is the vacuum step of a blank, which is the same stack with a layer of HfO₂, less this stack's.", "check_against_measurements": "This method missed its check: for six elements, differences between mean shifts were 0.32 V off, where 0.25 was allowed and predicting no change gives 0.44. That supports a large change's direction, and not its size. The other quantities are unchecked. No measured shift was compared for Hg. No measured shift was compared for Mo.", "limits": "There is no silicon channel, gate metal or fixed charge, and the layer was put at the interface by hand. The potentials have no explicit long-range electrostatics. PET-MAD's energies favour large dipoles more than r²SCAN's do, so it probably exaggerates differences between layers. The slab's free faces can set its gap. The melt's height is fixed by an assumed volume for each oxide, which the added thickness mostly repeats.", "note": "This is one small glass. Its step scatters from glass to glass by 0.6 to 1.2 V, depending on the layer, so only the mean of many is a prediction. A state's shares are as the DFT code divides it among the atoms, and another division would give other shares.", "zero_of_the_shifts": "The blank only adds HfO₂ to HfO₂, which should shift nothing, yet its vacuum step lies 0.26 ± 0.05 V from that of the stack with no layer, for an unknown cause. So the zero of these shifts is unsure by about that much, and those from the blank were mostly more negative than the measured ones.", "threshold_shift_of_all_cells_V": {"mean": -0.669, "standard_error": 0.073, "cells": 98, "mean_from_the_stack_with_no_layer": -0.416}, "r2SCAN": {"vacuum_step_hafnia_less_silica_eV": -0.012, "slab_gap_eV": 0.574, "highest_filled_state_shares": {"O": 0.96, "Si": 0.0, "Hf": 0.04, "Hg": 0.0, "Mo": 0.0}, "lowest_empty_state_shares": {"O": 0.39, "Si": 0.01, "Hf": 0.02, "Hg": 0.53, "Mo": 0.05}, "threshold_shift_V": -0.904, "largest_force_left_eV_per_angstrom": 0.361, "dopants": {"Hg": {"effective_coordination_number": 2.34, "oxygen_bond_angstrom": 2.079, "share_of_its_oxygens_on_Si": 0.12, "share_of_its_oxygens_on_Hf": 0.62}, "Mo": {"effective_coordination_number": 4.12, "oxygen_bond_angstrom": 1.802, "share_of_its_oxygens_on_Si": 0.06, "share_of_its_oxygens_on_Hf": 0.65}}, "Si_O_Si_bridges": 46, "oxygens_on_one_Si": 4, "O_O_bonds": 0}, "structure_from_the_learned_potentials": {"cell_angstrom": [10.5, 10.5, 31.0], "elements": "O O O O O O O O O O Si O O Si O Si O Si Si Si O O Si O Si Si O O O O O O O O O Si Si Si Si O O O O Si Si Si Si O O O O O O Si O Si Si Si O Si Si O O O Si O O O O O O O O O Hf O O Hf O O O O Hf Hf O Hf Hf O O O O O O O Hf Hf Hf O O O Hf O O O O Hf O O O O O Hf Hf O O O O Hf O O O Hf Hf O O Hf Hf O O O Hf O Hf O O Hf Hf O Hf O Hf O O O O Hg O Mo O O Mo O O O O Mo Hg O O O O O O Hg Mo Hg O O", "tags": "111111010110011001101100110001111110100000001100101011010100010101000000212212122222111121121111122112211112221212222211212122112222211111212211111111111111111111111111", "positions_angstrom": [[2.073, 4.863, 12.79], [3.472, 3.689, 18.294], [9.352, 10.107, 11.262], [1.262, 0.467, 10.475], [10.068, 5.097, 11.524], [0.195, 3.378, 14.34], [4.453, 9.65, 7.22], [8.009, 6.294, 19.894], [8.537, 1.467, 6.771], [8.761, 7.026, 11.223], [3.573, 5.293, 12.298], [7.376, 3.233, 5.458], [0.946, 4.693, 7.46], [3.865, 2.457, 12.695], [5.644, 0.001, 10.944], [6.876, 3.673, 9.381], [5.668, 2.308, 6.983], [5.752, 0.072, 12.552], [1.685, 2.027, 10.708], [7.638, 4.477, 6.499], [7.568, 4.669, 10.441], [6.956, 2.122, 9.903], [7.037, 1.801, 6.243], [3.736, 7.984, 9.279], [1.332, 3.421, 13.231], [10.352, 10.28, 10.014], [4.227, 7.091, 6.872], [0.634, 2.072, 7.051], [2.06, 8.692, 7.353], [8.74, 8.803, 13.475], [4.506, 3.963, 12.558], [3.755, 5.744, 10.722], [7.303, 0.326, 12.86], [0.795, 2.675, 11.882], [0.759, 7.472, 12.349], [10.15, 5.696, 7.484], [8.125, 7.46, 14.121], [1.544, 3.213, 7.789], [5.978, 0.838, 9.63], [6.539, 0.26, 5.866], [0.088, 8.867, 9.185], [5.784, 6.479, 8.848], [7.687, 3.846, 7.997], [4.573, 2.698, 8.109], [5.36, 7.606, 12.779], [4.693, 6.884, 10.003], [0.469, 8.68, 7.603], [9.09, 5.178, 6.358], [5.584, 7.524, 11.182], [5.279, 3.87, 9.024], [5.103, 9.18, 13.121], [10.352, 9.984, 6.828], [3.222, 2.075, 11.249], [8.825, 10.27, 12.795], [9.738, 0.863, 8.958], [9.954, 6.55, 12.317], [5.798, 6.813, 7.241], [8.915, 5.586, 10.448], [4.536, 1.378, 9.065], [9.944, 0.983, 7.358], [3.575, 8.362, 7.69], [9.24, 6.341, 13.778], [6.461, 5.6, 6.412], [2.642, 2.538, 13.764], [6.073, 9.755, 7.083], [4.922, 1.332, 13.144], [9.519, 5.755, 8.977], [6.605, 8.215, 6.931], [3.15, 3.108, 7.448], [6.627, 10.364, 8.498], [1.504, 2.949, 9.377], [10.481, 7.232, 7.086], [4.693, 1.364, 23.725], [7.948, 7.716, 15.712], [1.191, 8.085, 25.114], [1.188, 9.339, 23.531], [6.664, 7.079, 13.553], [6.439, 5.5, 24.014], [1.141, 4.788, 16.614], [1.193, 6.613, 23.726], [6.439, 4.126, 25.484], [8.187, 9.341, 23.531], [9.94, 5.502, 24.014], [4.692, 2.833, 25.116], [2.962, 5.797, 21.808], [8.24, 2.543, 18.457], [9.88, 1.81, 15.342], [1.641, 3.7, 20.51], [8.19, 6.616, 23.724], [8.283, 3.48, 20.394], [8.519, 9.194, 20.233], [1.194, 4.088, 23.534], [6.538, 8.348, 21.591], [4.975, 6.067, 19.934], [3.28, 4.762, 20.045], [1.095, 7.153, 21.248], [5.038, 2.303, 18.333], [2.942, 1.686, 25.542], [2.94, 4.127, 25.492], [1.27, 0.669, 19.79], [4.617, 1.74, 21.574], [9.936, 1.687, 25.541], [2.942, 6.937, 25.542], [6.532, 3.746, 18.374], [3.032, 9.214, 18.148], [8.28, 7.376, 21.549], [3.671, 6.81, 16.598], [6.44, 9.377, 25.489], [8.191, 1.369, 23.716], [4.69, 6.616, 23.722], [9.98, 0.521, 21.812], [9.938, 0.251, 24.015], [6.706, 4.875, 20.185], [6.439, 6.934, 25.541], [9.94, 6.937, 25.54], [4.696, 9.34, 23.529], [4.688, 4.088, 23.533], [2.94, 0.251, 24.014], [4.884, 3.488, 20.583], [2.598, 6.575, 19.083], [1.189, 1.364, 23.731], [4.738, 7.372, 21.465], [4.692, 8.085, 25.114], [10.072, 8.116, 21.938], [2.941, 9.378, 25.483], [8.19, 2.835, 25.11], [2.852, 9.851, 20.184], [3.084, 0.518, 21.904], [8.19, 4.093, 23.528], [6.445, 1.684, 25.539], [8.19, 8.085, 25.115], [9.939, 4.128, 25.485], [6.443, 0.248, 24.013], [8.996, 5.629, 16.738], [9.976, 3.822, 18.5], [10.249, 4.23, 20.51], [6.587, 9.873, 20.059], [4.767, 8.985, 20.106], [1.19, 2.837, 25.118], [2.311, 8.921, 15.681], [2.941, 5.499, 24.019], [9.935, 9.378, 25.486], [2.84, 8.252, 21.488], [6.48, 5.807, 21.976], [8.851, 10.411, 16.301], [2.005, 2.571, 17.419], [0.892, 1.28, 16.41], [2.529, 7.588, 17.57], [9.76, 0.7, 13.679], [4.569, 1.6, 16.6], [10.443, 5.534, 17.594], [6.837, 9.089, 18.098], [9.354, 0.919, 19.1], [0.71, 7.312, 17.252], [4.112, 6.605, 13.14], [10.205, 10.331, 20.246], [3.505, 0.045, 15.912], [6.233, 0.652, 21.699], [6.722, 1.172, 18.893], [0.927, 8.8, 19.937], [4.166, 1.048, 19.688], [0.257, 5.98, 19.58], [6.217, 9.986, 15.513], [1.556, 8.209, 14.011], [7.474, 9.353, 16.466], [6.234, 4.308, 15.305], [9.982, 5.629, 21.912], [8.482, 2.564, 16.5]]}, "structure_after_r2SCAN": {"cell_angstrom": [10.5, 10.5, 31.0], "elements": "O O O O O O O O O O Si O O Si O Si O Si Si Si O O Si O Si Si O O O O O O O O O Si Si Si Si O O O O Si Si Si Si O O O O O O Si O Si Si Si O Si Si O O O Si O O O O O O O O O Hf O O Hf O O O O Hf Hf O Hf Hf O O O O O O O Hf Hf Hf O O O Hf O O O O Hf O O O O O Hf Hf O O O O Hf O O O Hf Hf O O Hf Hf O O O Hf O Hf O O Hf Hf O Hf O Hf O O O O Hg O Mo O O Mo O O O O Mo Hg O O O O O O Hg Mo Hg O O", "tags": "111111010110011001101100110001111110100000001100101011010100010101000000212212122222111121121111122112211112221212222211212122112222211111212211111111111111111111111111", "positions_angstrom": [[2.102, 4.891, 12.752], [3.859, 3.989, 18.251], [9.415, 10.139, 11.281], [1.3, 0.476, 10.446], [10.067, 5.125, 11.585], [0.242, 3.467, 14.316], [4.453, 9.65, 7.22], [8.578, 6.67, 19.85], [8.537, 1.467, 6.771], [8.786, 7.052, 11.243], [3.601, 5.339, 12.296], [7.376, 3.233, 5.458], [0.946, 4.693, 7.46], [3.902, 2.513, 12.673], [5.678, 0.012, 10.958], [6.876, 3.673, 9.381], [5.668, 2.308, 6.983], [5.827, 0.14, 12.555], [1.713, 2.034, 10.698], [7.638, 4.477, 6.499], [7.59, 4.674, 10.441], [6.955, 2.124, 9.906], [7.037, 1.801, 6.243], [3.736, 7.984, 9.279], [1.369, 3.463, 13.194], [10.382, 10.29, 10.001], [4.227, 7.091, 6.872], [0.634, 2.072, 7.051], [2.06, 8.692, 7.353], [8.682, 8.895, 13.477], [4.544, 4.018, 12.58], [3.787, 5.758, 10.722], [7.377, 0.468, 12.843], [0.821, 2.682, 11.874], [0.725, 7.502, 12.554], [10.15, 5.696, 7.484], [8.062, 7.565, 14.107], [1.544, 3.213, 7.789], [5.978, 0.838, 9.63], [6.539, 0.26, 5.866], [0.088, 8.867, 9.185], [5.784, 6.479, 8.848], [7.687, 3.846, 7.997], [4.573, 2.698, 8.109], [5.349, 7.661, 12.775], [4.708, 6.905, 10.0], [0.469, 8.68, 7.603], [9.09, 5.178, 6.358], [5.584, 7.569, 11.182], [5.279, 3.87, 9.024], [5.208, 9.242, 13.15], [10.352, 9.984, 6.828], [3.25, 2.119, 11.238], [8.887, 10.362, 12.798], [9.738, 0.863, 8.958], [9.937, 6.577, 12.38], [5.798, 6.813, 7.241], [8.935, 5.602, 10.465], [4.536, 1.378, 9.065], [9.944, 0.983, 7.358], [3.575, 8.362, 7.69], [9.139, 6.386, 13.826], [6.461, 5.6, 6.412], [2.67, 2.57, 13.736], [6.073, 9.755, 7.083], [4.969, 1.395, 13.129], [9.519, 5.755, 8.977], [6.605, 8.215, 6.931], [3.15, 3.108, 7.448], [6.627, 10.364, 8.498], [1.504, 2.949, 9.377], [10.481, 7.232, 7.086], [5.243, 1.756, 23.669], [7.846, 7.834, 15.704], [1.741, 8.477, 25.058], [1.738, 9.731, 23.475], [6.628, 7.075, 13.564], [6.99, 5.892, 23.958], [1.632, 5.09, 16.569], [1.743, 7.005, 23.67], [6.989, 4.518, 25.428], [8.737, 9.733, 23.475], [10.49, 5.894, 23.958], [5.242, 3.225, 25.06], [3.519, 6.202, 21.726], [8.807, 2.744, 18.585], [10.102, 1.856, 15.36], [2.144, 4.124, 20.497], [8.74, 7.008, 23.668], [8.752, 3.831, 20.325], [8.958, 9.541, 20.085], [1.744, 4.48, 23.478], [7.057, 8.733, 21.562], [5.513, 6.464, 19.881], [3.801, 5.163, 19.966], [1.677, 7.584, 21.256], [5.464, 2.657, 18.28], [3.492, 2.078, 25.486], [3.49, 4.519, 25.436], [1.734, 0.993, 19.783], [5.134, 2.187, 21.569], [10.486, 2.079, 25.485], [3.492, 7.329, 25.486], [7.023, 4.16, 18.19], [3.596, 9.65, 18.055], [8.82, 7.795, 21.512], [4.205, 7.299, 16.47], [6.99, 9.769, 25.434], [8.741, 1.761, 23.66], [5.241, 7.008, 23.667], [10.482, 0.821, 21.755], [10.488, 0.643, 23.959], [7.218, 5.316, 20.147], [6.989, 7.327, 25.485], [10.49, 7.329, 25.484], [5.246, 9.732, 23.473], [5.238, 4.48, 23.477], [3.49, 0.643, 23.958], [5.423, 3.88, 20.44], [3.198, 6.976, 18.979], [1.74, 1.756, 23.675], [5.243, 7.764, 21.46], [5.242, 8.477, 25.058], [10.612, 8.689, 21.686], [3.491, 9.77, 25.427], [8.74, 3.227, 25.054], [3.389, 10.267, 20.154], [3.631, 0.933, 21.847], [8.74, 4.485, 23.472], [6.995, 2.076, 25.483], [8.74, 8.478, 25.059], [10.489, 4.521, 25.43], [6.993, 0.64, 23.958], [9.514, 6.16, 16.787], [10.472, 4.202, 18.472], [10.772, 4.648, 20.499], [7.046, 10.256, 20.08], [5.261, 9.352, 20.087], [1.74, 3.229, 25.062], [2.557, 9.28, 15.628], [3.491, 5.891, 23.963], [10.485, 9.77, 25.43], [3.373, 8.678, 21.497], [7.036, 6.182, 21.907], [8.977, 10.634, 16.252], [2.35, 2.83, 17.459], [1.141, 1.586, 16.446], [3.079, 8.028, 17.502], [9.88, 0.723, 13.697], [4.918, 1.924, 16.596], [11.037, 5.905, 17.598], [7.073, 9.412, 18.078], [9.88, 1.179, 19.079], [1.253, 7.635, 17.213], [4.089, 6.676, 13.134], [10.732, 10.516, 20.258], [3.747, 0.445, 15.823], [6.737, 1.076, 21.633], [7.186, 1.568, 18.868], [1.545, 9.099, 19.792], [4.66, 1.448, 19.658], [0.865, 6.323, 19.495], [6.309, 10.225, 15.518], [1.623, 8.405, 14.107], [7.586, 9.569, 16.423], [7.809, 4.942, 16.315], [10.528, 6.138, 21.832], [8.833, 2.911, 16.507]]}, "run_times": ["melt and quench of 2 cells with the learned potential PET-MAD, 64 runs (168 atoms): 3,523 to 6,731 s each on 4 vCPUs (AMD EPYC, Intel Xeon).", "r²SCAN relaxation, 121 runs (168 atoms): 166 to 1,417 s each on 16 vCPUs (AMD EPYC, Intel Xeon).", "HSE06 single point, 3 runs (168 atoms): 482 to 1,076 s each on 16 vCPUs (AMD EPYC, Intel Xeon)."]}